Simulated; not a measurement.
{"film": "amorphous In–Ga–Zn oxide (In:Ga:Zn = 5:1:3)", "defect": "an oxygen vacancy", "method": "Plane-wave PAW DFT in VASP 6.6.1, with the potentials In_d, Ga_d_GW, Zn, O and H, at 450 eV, in a periodic amorphous cell of about 72 metal atoms, made self-consistent at the one k-point (¼, ¼, ¼). Each run begins with a rough one in PBEsol, which in a charged cell gives a BRMIX warning, as it starts from neutral atoms. Every run is a single point at a structure that r²SCAN relaxed in our DFT code, in a cell that a learned potential had quenched. A defect's structure is a minimum from a search about one site. It needn't be the lowest there, nor its charge the stable one. The cell has one defect for about 100 O, and a uniform background cancels any charge. Its O are matched to the perfect film's by the least movement, which also names any vacant site, and a distance from the defect is from the nearest of that site and its H. r²SCAN and LAK are meta-GGAs, and HSE06 is a screened hybrid. A shift is a core electron's binding energy, as XPS sees it, less its element's mean in the perfect cell. An initial-state shift has no hole, and is that of the depth of r²SCAN's 1s level, for the metals too. A shift with the hole comes from the cost in total energy of taking an electron from one atom's O 1s, In 3d, Ga 2p or Zn 2p shell and out of the cell, while the valence electrons relax, without spin, and the atoms and the other core electrons are held. That cost less the 1s level's depth is set against its mean over eight O, or two atoms of that metal, drawn at random from the perfect cell, and the difference is added to the initial-state shift. A defect's cell is aligned with the perfect one on the levels of the half of the atoms that lie furthest from the defect. The atoms described are any hydroxyl's O, the nearest metal to any H on metal and, where electrons are trapped, the nearby metal or pair of metals whose spheres gain most s electrons in r²SCAN. Beside an H, those must also match the metals that hold the electrons in our DFT code. If that leaves no O or no metal, the most changed one is added, which is that within 4 Å whose 1s level the defect moves most, up or down. In, Ga and Zn count as bonded to O within 2.65, 2.35 and 2.5 Å, and to H within 2.45, 2.2 and 2.25, and H to O within 1.3.", "film's_making": "The film is modelled by 6 cubic, periodic and stoichiometric cells of 168 atoms, with no surface and no hydrogen of their own. A learned potential cooled each from a melt, at 10 K/ps from 1,900 to 700 K, at no pressure. 2 more of this film's cells were dropped for beginning to crystallise. r²SCAN relaxed the cells to zero pressure, though a cube keeps a shear stress of about 1 GPa, and aged them: it put a vacancy (neutral, and +2) or a proton at each O, or a hydride beside each metal atom, relaxed, undid that and relaxed again, and kept any form that was over 0.04 eV lower with no O–O or metal–metal bond. A wider search can still find lower ones. A sputtered or ALD film isn't made so, and its structure may differ.", "known_errors": "An initial-state shift can have the wrong sign beside a defect: in our first 450 or so defects, r²SCAN's hole added 0.4 to 1.0 eV at a hydroxyl, and took 0.3 to 1.0 eV from a metal with trapped electrons, 0.2 ± 0.1 from a hydride's metal and 0.1 ± 0.2 from an O beside a vacancy. Beside a charged defect that was alone, with no free carriers, the shifts would be roughly 0.2 eV higher for each positive charge and lower for each negative one, which can be 100% of them, and that isn't added. The few drawn atoms leave the zero of the shifts with a hole unsure by about 0.04 eV, or 8% of a shift of 0.5 eV. In five defects' cells, a cutoff of 600 eV or four k-points moved r²SCAN's shifts by at most 0.01 eV, or 2% of their mean size. Between gases, such shifts were within about 5% of those of PySCF with all electrons, though each metal had only two or three gases. No larger cell was tried, and no second code has repeated a film.", "lab_check": "Against hydroxyls' measured O 1s shifts in eight crystalline hydroxides and oxyhydroxides, r²SCAN's were 14% (0.16 eV) off on average, mostly too small, which passes our bar of 25%. LAK's and HSE06's were 12% off. In amorphous InGaZnO₄, ZnGa₂O₄ and ZnAl₂O₄, seven separations of O 1s from a metal's line, less the same in that metal's own oxide, were 92% (0.23 eV) off in r²SCAN, which misses that bar, though the sources themselves scatter by 0.1 to 0.3 eV. The shifts of metal–metal bonds in GaSe and InSe had the right sign and were 33% too small, but are too few for a test. No shift at a vacancy or a hydride was checked.", "series": "XPS shifts: oxygen vacancies in amorphous In–Ga–Zn oxide (In:Ga:Zn = 5:1:3)", "cell": {"name": "cell 4, site 101", "atoms_with_no_defect": "In40 Ga8 Zn24 O96", "side_Å": 13.02, "film's_density_g/cm³": 6.31}, "charge": "0", "metals_about_the_vacant_site_in_the_perfect_film": "In2GaZn", "atoms_within_4_Å_of_the_defect_or_described_below,_by_their_numbers_in_this_cell,_xyz_in_Å": "the vacant site: 0.00 0.00 0.00; In 13: -0.11 -1.51 0.56; In 29: -1.80 0.80 -0.24; O 85: 0.84 2.12 0.47; Zn 62: 0.98 1.04 2.05; O 151: -0.76 0.73 -2.28; O 145: 1.23 -0.90 2.25; Ga 45: 0.97 0.28 -2.60; O 77: 1.18 -1.54 -2.35; O 132: -1.44 -2.05 2.12; O 95: -2.96 0.47 1.51; O 123: -0.31 -3.34 -0.42; O 136: -3.08 -0.66 -1.33; O 94: 2.38 1.33 -2.15; Zn 56: -1.95 -0.81 -2.90; O 155: 2.56 -2.52 0.23; O 141: -1.85 3.00 0.94; O 120: 3.51 0.85 0.86; In 26: 2.81 2.40 -0.41; O 116: -0.49 1.38 3.45; In 23: 3.28 -1.13 1.62; Zn 59: -2.13 1.92 2.63; In 21: -0.01 3.99 0.20", "about_this_form": ["In r²SCAN this form's highest filled level lies 0.3 to 0.7 eV under the conduction edge. "], "atoms": [{"line": "O 1s of atom 155", "is": "the most changed O within 4 Å", "neighbours_(and_how_many_O_each_metal_has)": "In at 2.07 Å (5 O), In at 2.09 Å (6 O), In at 2.20 Å (6 O)", "from_the_defect_Å": 3.6, "in_the_perfect_film": "In at 2.13 Å (6 O), In at 2.16 Å (5 O), In at 2.27 Å (5 O), In at 2.28 Å (6 O)", "moved_from_there_Å": 0.17, "initial-state_shift_in_r²SCAN_eV": -0.22, "of_which_the_change_from_the_perfect_film_eV": -0.48, "shift_with_the_hole_eV": {"r²SCAN": -0.38, "LAK": -0.38, "HSE06": -0.39}}, {"line": "In 3d of atom 13", "is": "a metal with a share of the trapped electrons", "neighbours": "O at 2.09, 2.12 and 2.24 Å; nearest metal In at 2.98 Å", "from_the_defect_Å": 1.62, "in_the_perfect_film": "O at 2.03, 2.09, 2.10, 2.16 and 2.27 Å; nearest metal Zn at 3.21 Å", "moved_from_there_Å": 0.61, "s_electrons_gained_in_r²SCAN": 0.15, "initial-state_shift_in_r²SCAN_eV": 0.14, "of_which_the_change_from_the_perfect_film_eV": 0.28, "shift_with_the_hole_eV": {"r²SCAN": -0.56, "LAK": -0.61, "HSE06": -0.62}}, {"line": "In 3d of atom 29", "is": "a metal with a share of the trapped electrons", "neighbours": "O at 2.13, 2.23, 2.29, 2.31 and 2.50 Å; nearest metal In at 2.98 Å", "from_the_defect_Å": 1.99, "in_the_perfect_film": "O at 2.09, 2.18, 2.19, 2.23, 2.31 and 2.35 Å; nearest metal Zn at 2.99 Å", "moved_from_there_Å": 0.22, "s_electrons_gained_in_r²SCAN": 0.08, "initial-state_shift_in_r²SCAN_eV": 0.55, "of_which_the_change_from_the_perfect_film_eV": 0.17, "shift_with_the_hole_eV": {"r²SCAN": -0.08, "LAK": -0.09, "HSE06": -0.15}}], "other_atoms_within_4_Å": {"columns": "the atom (and its neighbours), its distance from the defect in Å, its initial-state shift in r²SCAN, and the change in that from the perfect film, in eV", "rows": ["O 85 (In2Zn) 2.33 -0.38 0.38", "Zn 62 (4 O, was 5 O) 2.50 -0.08 0.19", "O 151 (InGaZn2) 2.52 0.56 0.29", "O 145 (In3Zn) 2.72 0.00 0.02", "Ga 45 (4 O) 2.79 0.19 0.10", "O 77 (InGa2) 3.05 0.73 0.15", "O 132 (In3) 3.28 -0.49 -0.07", "O 95 (In3Zn) 3.36 -0.05 -0.13", "O 123 (In3) 3.38 -0.62 -0.02", "O 136 (In2Zn2) 3.42 -0.23 -0.06", "O 94 (In2Ga) 3.47 0.16 -0.06", "Zn 56 (4 O) 3.59 0.16 0.07", "O 141 (In2GaZn) 3.65 0.21 -0.20", "O 120 (In4) 3.72 -0.33 -0.01", "In 26 (6 O) 3.72 -0.29 0.12", "O 116 (In2Zn2) 3.75 0.33 0.01", "In 23 (6 O) 3.83 -0.39 -0.13", "Zn 59 (4 O) 3.89 0.06 -0.12", "In 21 (5 O) 3.99 0.24 0.05"]}, "initial-state_shifts_in_r²SCAN_of_the_cell's_95_O": {"mean_change_from_the_perfect_film_of_the_13_within_4_Å_eV": -0.01, "greatest_eV": {"here": 0.97, "at_the_same_sites_in_the_perfect_film": 0.92}, "number_over_+0.8_eV": {"here": 1, "at_the_same_sites_in_the_perfect_film": 1}}, "mean_seconds_for_one_hole_on_16_vCPUs,_with_the_last_two_starting_from_r²SCAN's_orbitals": {"the start in PBEsol": 283, "r²SCAN": 491, "LAK": 591, "HSE06": 2821}, "run_times": ["r²SCAN ground state, with core levels and field gradients, in VASP, 2 runs (167 to 168 atoms): 646 to 787 s each on 16 vCPUs (AMD EPYC, Intel Xeon).", "single points with a core hole in r²SCAN, then LAK, then HSE06, in VASP, 3 runs (167 atoms): 3,606 to 5,094 s each on 16 vCPUs (AMD EPYC, Intel Xeon).", "LAK ground state, with core levels and field gradients, in VASP (167 atoms): 1,138 s on 16 vCPUs (Intel Xeon).", "HSE06 ground state, with core levels and field gradients, in VASP (167 atoms): 4,411 s on 16 vCPUs (AMD EPYC)."]}